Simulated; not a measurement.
{"formula": "AgVTeO5", "space_group": "P2_1/c", "property": "surface energy and band edges", "of": {"face": "(0 1 1)", "termination": "AgO, with Te at 0.69 Å and O at 1.07 Å beneath it as cut"}, "method": {"name": "r²SCAN on a slab, with HSE06 for the band edges that are marked so", "program": "dft", "known_error": "In our tests on ten faces, ionisation energies were on average 0.4 eV off in HSE06 and 0.8 in r²SCAN, and up to 1.1 and 1.7 too low (MgO), and seven faces' affinities 0.3 and 0.4 eV off on average, and up to 0.9 and 1.2; the surface energy is untested."}, "notes": ["The band edges are the crystal's own, and leave out the face's states in the gap.", "The cut isn't flat, but goes round some atoms.", "The cut breaks 5.2 Te–O (2.12 Å) and 2.6 Ag–O (2.36 Å) bonds per nm², besides 7.8 Ag–O (2.75 to 2.81 Å) contacts, for the two new faces together.", "The slab is bare and stoichiometric. A learned potential (PET-OMat) chose its cut and starting positions, from which r²SCAN relaxed it, with its middle held. A reconstruction may have been missed.", "The values leave out spin–orbit coupling.", "The remaining notes are on the crystal's structure and ground state.", "r²SCAN puts Cu's and Ag's filled d levels too high, so such a compound's gap is typically 0.8 to 1.5 eV too narrow, and can close."], "structure": {"cell": {"a": 5.73, "b": 11.64, "c": 6.83, "beta": 102.21}, "sites": [["Ag", "4e", 0.1982, 0.2181, 0.1971], ["V", "4e", 0.3199, 0.6221, 0.5854], ["Te", "4e", 0.2436, 0.5602, 0.101], ["O", "4e", 0.1246, 0.0895, 0.5164], ["O", "4e", 0.1367, 0.7113, 0.6685], ["O", "4e", 0.1601, 0.5503, 0.3593], ["O", "4e", 0.4363, 0.5216, 0.7762], ["O", "4e", 0.4605, 0.1963, 0.9761]], "relaxed_in": "r²SCAN", "starting_structure": "a calculated one from the Materials Project", "slab": {"atoms": 96, "thickness_A": 17.4, "surface_cell": {"a": 5.73, "b": 13.5, "gamma": 96.1}}}, "values": {"surface_energy_J_per_m2": 0.46, "ionisation_energy_eV": 5.77, "electron_affinity_eV": 3.13, "ionisation_energy_hse06_eV": 6.54, "electron_affinity_hse06_eV": 2.71, "gap_at_face_eV": 2.44, "filled_surface_states_above_valence_top_eV": 0.2, "tensile_surface_stress_averaged_over_directions_N_per_m": 0.1, "outer_atoms_move_out_from_slab_middle_A": {"O": -0.03, "Ag": -0.4}}, "ground_state": {"method": "r²SCAN", "program": "dft", "energy_above_hull_meV_per_atom": 0, "magnetic_order": "none"}, "run_times": {"this_property": ["The learned potential PET-OMat, first guess at the structure, which DFT may not use (32 atoms): 10 s on 4 vCPUs (AMD EPYC).", "The learned potential PET-OMat, screening and relaxations of candidate slabs, 4 runs: from 3.8 min (at most 128 atoms, 1 face) to 25 min (at most 128 atoms, 15 faces) on 16 vCPUs, summing to 39 min.", "r²SCAN relaxation in a fixed cell, 8 runs (cell with vacuum): from 35 s (32 atoms, 9 k-points, 10 steps) to 2.6 min (96 atoms, 6 k-points, 10 steps) on 16 vCPUs (Intel Xeon), summing to 14 min.", "r²SCAN single point, 4 runs (32 atoms): from 28 s (6 k-points, cell with vacuum) to 67 s (12 k-points, cell with vacuum) on 4 vCPUs (Intel Xeon), summing to 2.9 min.", "r²SCAN single point, 11 runs: from 11 s (64 atoms, 3 k-points, cell with vacuum) to 80 s (96 atoms, 8 k-points, cell with vacuum) on 16 vCPUs, summing to 6.6 min.", "r²SCAN single point with band energies, 4 runs (cell with vacuum): from 78 s (96 atoms, 8 k-points, bands at 18 k-points) to 3.7 min (96 atoms, 8 k-points, bands at 22 k-points) on 16 vCPUs, summing to 11 min.", "r²SCAN single point with band energies, 2 runs (32 atoms, bands at 1 k-point): 23 s (18 k-points) and 25 s (24 k-points) on 4 vCPUs (Intel Xeon).", "HSE06 single point with band energies (32 atoms, 24 k-points, bands at 3 k-points): 1.7 min on 16 vCPUs (Intel Xeon).", "HSE06 single point, 4 runs (cell with vacuum): from 24 s (32 atoms, 6 k-points) to 6.1 min (64 atoms, 6 k-points) on 16 vCPUs, summing to 10 min.", "Together these used 22 vCPU-hours.", "These runs were for 4 cuts of its faces together."]}}